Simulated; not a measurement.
{"formula": "Ge3Te2Se", "space_group": "P-3m1", "property": "refractive index and optical absorption", "method": {"name": "r²SCAN+rVV10 by independent particles, moved to HSE06's gap, without excitons, local fields, phonons or spin–orbit coupling", "program": "dft"}, "notes": ["The remaining notes are on the crystal's structure and ground state.", "With spin–orbit coupling a gap in r²SCAN+rVV10 is usually too narrow, so it needn't be nearer the real one than the gap without."], "caution": "Some of these results are doubtful; see the notes after them.", "structure": {"cell": {"a": 4.118, "c": 10.044}, "sites": [["Ge", "1a", 0, 0, 0], ["Ge", "2d", "1/3", "2/3", 0.3473], ["Te", "2d", "1/3", "2/3", 0.8261], ["Se", "1b", 0, 0, 0.5]], "relaxed_in": "r²SCAN+rVV10", "starting_structure": "a calculated one from the Materials Project"}, "values": {"refractive_index_at_589_nm": null, "onset_of_direct_absorption_at_1_per_μm_eV": null}, "ground_state": {"method": "r²SCAN+rVV10", "program": "dft", "energy_above_hull_meV_per_atom": 64, "magnetic_order": "none"}, "notes_on_the_results": {"notes": ["The unshifted direct gap is under 0.15 eV. The dipoles grow as one over that gap, and a shift doesn't shrink them, so the absorption near the edge can be far too high. So none of the figures in these notes is given as a value.", "Optical spectrum by independent particles, in the DFT code with r²SCAN+rVV10, without excitons, local fields, phonons or spin–orbit coupling. Every transition is moved up by 0.27 eV, which makes the least direct gap 0.42 eV, as in HSE06. That is also its band gap.", "The transition across r²SCAN+rVV10's least direct gap, at A, is allowed: its Kane energy 2|p|²/m is 13.32 eV, as a mean over polarisations (20 across c and 0.00 along c). That is summed over the 2 transitions within about 0.03 eV of the lowest.", "Averaged over polarisations, absorption reaches 1 per μm (10⁴ cm⁻¹) at 0.45 eV, which is 0.03 eV above the band gap of 0.42 eV, and 10 per μm at 0.86 eV. At 589 nm (2.10 eV) it is 167 per μm.", "The polarisations' onsets lie close together: their spread, from where one reaches 1 per μm to where all do, is 0.02 eV.", "Up to 7 eV, the mean ε₂ has a peak of 121 at 1.8 eV.", "With the ions held, the mean permittivity is 60.74 in the static limit, for a long-wave index of 7.79 and a birefringence of 0.152. At 589 nm the mean refractive index is 4.08 (4.03 across c and 4.18 along c), with a birefringence of 0.145. That photon's energy lies above the direct gap, so the index there is the real part of a complex one, and can change fast with the wavelength. The mean index doesn't rise from 656 nm to 486, where it is 7.23 and 3.07, so it has no Abbe number.", "Sunlight (AM1.5G) offers 66.8 mA/cm² above the band gap of 0.42 eV, of which a film 500 nm thick on a mirror, with no reflection at its front, absorbs 66.7. With only the radiative loss of a perfect absorber with that gap, the film's efficiency would be 10.7%.", "The shift exceeds the gap that it corrects, so the strength of the absorption near the edge is uncertain.", "The remaining notes are on the crystal's structure and ground state.", "Another structure of this formula, one from OQMD in space group P3m1, lies 19 meV per atom below the crystal.", "In r²SCAN+rVV10, a gap as narrow as this crystal's is often half the real one, or less."], "on_the_method": {"known_error": "Our tests don't cover a spectrum that fails its checks."}}, "run_times": {"this_property": ["HSE06 single point with band energies, 2 runs (6 atoms, 144 k-points): 22 s (bands at 9 k-points) and 22 s (bands at 3 k-points) on 16 vCPUs (AMD EPYC).", "r²SCAN+rVV10 single point with independent-particle optics, 2 runs (6 atoms, 243 k-points): 9 s (1 k-point for the optics, 9 empty bands) and 16 min (28 empty bands) on 4 vCPUs (AMD EPYC).", "Together these used 75 vCPU-minutes."]}}